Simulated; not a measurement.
{"formula": "Nb14VSn", "space_group": "P4/mmm", "property": "orbital make-up of the electronic states", "method": {"name": "r²SCAN, with Löwdin's projections of the states", "program": "our DFT code", "known_error": "In our tests on 61 crystals, our DFT code and VASP agreed within 0.05 eV on a centre and 1 point on a share nine times in ten, but another choice of orbitals often changes a share by 10 to 60% of itself, and typically moves a centre by 0.1 eV, or by 0.3 for an early metal's d and 0.7 for a metal's p."}, "notes": ["Our DFT code projects the states on free atoms' orbitals, made orthogonal by Löwdin's method, and our own script averages over energy, so counts and shares are approximate.", "A shell's centre is the mean energy of the middle 80% of its filled states, over all its element's atoms, and its marks are the means around their 10% and 90% points. Its count includes its share of the bonds, so a formally empty shell has one too.", "Energies are from the Fermi level, and states are counted down to −17 eV. A shell may have gaps between its marks, so its centre is a mean and needn't be a level. Weight in a distant band can pull a mark far out, and the centre too.", "Densities of states are of both spins, and are converged to about 5%, except beside narrow peaks and in dips. Those at the Fermi level are averaged over about 0.1 eV, so beside a steep edge they take in its tail.", "The rest of the states lies in shells that aren't named, such as most elements' outer s, or in no orbital, as between the atoms. Most metals' empty p shells aren't projected on, so their neighbours' counts and shares take in part of that weight.", "These states are calculated without spin–orbit coupling, which would split Sn 5p.", "The remaining notes are on the crystal's structure and ground state.", "r²SCAN can give a metal moments that are too large, or that the real one lacks, and can choose the wrong order."], "caution": "The crystal's structure or ground state is in some doubt; see the notes after the results.", "structure": {"cell": {"a": 6.62, "c": 6.585}, "sites": [["Nb", "1a", 0, 0, 0], ["Nb", "1c", 0.5, 0.5, 0], ["Nb", "2e", 0, 0.5, 0.5], ["Nb", "2f", 0, 0.5, 0], ["Nb", "8r", 0.2427, 0.2427, 0.2458], ["V", "1b", 0, 0, 0.5], ["Sn", "1d", 0.5, 0.5, 0.5]], "relaxed_in": "r²SCAN", "starting_structure": "a calculated one from the Alexandria database"}, "values": {"filled_shells": {"Nb 4d": {"electrons_per_atom": 4.3, "centre_eV": -1.75, "lower_mark_eV": -3.4, "upper_mark_eV": -0.4}, "V 3d": {"electrons_per_atom": 3.7, "centre_eV": -1.39, "lower_mark_eV": -2.8, "upper_mark_eV": -0.4}, "Sn 5s": {"electrons_per_atom": 1.2, "centre_eV": -8.55, "lower_mark_eV": -8.8, "upper_mark_eV": -5.4}, "Sn 5p": {"electrons_per_atom": 2.9, "centre_eV": -3.37, "lower_mark_eV": -4.8, "upper_mark_eV": -1.0}}, "states_at_the_fermi_level_per_eV_per_atom": 1.12, "mean_states_per_eV_per_atom_in_ranges_from_the_fermi_level": {"−1.5 to 0 eV": 1.34, "−0.3 to 0 eV": 1.25, "0 to 0.3 eV": 0.88, "0 to 1.5 eV": 0.69}, "shares_at_the_fermi_level_percent": {"Nb 4d": 80, "V 3d": 5, "Sn 5p": 2, "Sn 5s": 1, "the rest": 13}, "states_at_the_fermi_level_per_eV_per_atom_of_its_element": {"Nb 4d": 1.02, "V 3d": 0.91, "Sn 5s": 0.1, "Sn 5p": 0.29}}, "ground_state": {"method": "r²SCAN", "program": "our DFT code", "energy_above_hull_meV_per_atom": 40, "magnetic_order": "antiferromagnetic", "kind_of_order_is_decided_in_this_method": false}, "notes_on_the_results": {"notes": ["Within 1.5 eV of the Fermi level the density of states, per eV and atom and averaged over about 0.1 eV, is highest (1.72) at −1.45 eV. It stays above half of that from −2.38 to +0.13 eV, which reaches beyond those 1.5 eV. Within 1.5 eV of the Fermi level it is lowest (0.41) at +1.10 eV.", "The remaining notes are on the crystal's structure and ground state.", "The magnetic order is undecided, since the orders that were compared may have ended in different structures or states."]}, "run_times": {"this_property": ["Our DFT code, r²SCAN single point with density of states (32 atoms, 6×6×6 k-mesh, 10×10×10 k-mesh for the density of states, spin-polarised): 6.5 min on 16 vCPUs (Intel Xeon)."]}}